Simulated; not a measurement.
{"formula": "BaTeF6", "space_group": "P2_1/c", "property": "spin–orbit splittings at the band edges", "method": {"name": "r²SCAN with spin–orbit coupling", "program": "dft", "known_error": "In our tests on 11 semiconductors with no atom heavier than tellurium, r²SCAN's split-off energies were typically 5% under the measured ones (in Carrier and Wei, arXiv:cond-mat/0403409), while its gaps are usually too narrow, and its spin splittings have had only one test against measurement (Sakano et al., arXiv:1205.3005)."}, "notes": ["The bands, and so the gap, were made self-consistent with spin–orbit coupling, with no atom moved.", "The crystal has an inversion, which with time reversal keeps every level twofold, so no band's spins are split.", "Coordinates of k are in the reciprocal axes of the conventional cell.", "The remaining notes are on the crystal's structure and ground state.", "The gap of a halide in r²SCAN is typically 25 to 35% too narrow, by our tests.", "With spin–orbit coupling a gap in r²SCAN is usually too narrow, so it needn't be nearer the real one than the gap without."], "caution": "The crystal's structure or ground state is in some doubt; see the notes after the results.", "values": {"r²SCAN_gap_without_the_coupling_eV": 5.72, "r²SCAN_gap_with_the_coupling_eV": 5.55, "valence_top_at": "zone-boundary point k = (0.5, 0, 0)", "conduction_bottom_at": "near k = (0.46, 0.5, 0.13)", "valence_spin_splitting_meV": 0, "valence_spin_splitting_coefficient_α_eV_Å": 0, "conduction_spin_splitting_meV": 0, "conduction_spin_splitting_coefficient_α_eV_Å": 0}, "structure": {"cell": {"a": 4.675, "b": 12.77, "c": 8.638, "beta": 101.3}, "sites": [["Ba", "4e", 0.1531, 0.0056, 0.2889], ["Te", "4e", 0.41, 0.7253, 0.5368], ["F", "4e", 0.1376, 0.6016, 0.4901], ["F", "4e", 0.2226, 0.1942, 0.4505], ["F", "4e", 0.213, 0.7047, 0.8348], ["F", "4e", 0.2947, 0.5518, 0.0855], ["F", "4e", 0.3557, 0.1179, 0.8259], ["F", "4e", 0.428, 0.1543, 0.1196]], "relaxed_in": "r²SCAN", "starting_structure": "a guess, made by putting other elements into another crystal's structure, and relaxing or resizing it with learned potentials"}, "ground_state": {"method": "r²SCAN", "program": "dft", "energy_above_hull_meV_per_atom": 0, "magnetic_order": "none"}, "notes_on_the_results": {"notes": ["Without the coupling, neither edge is a threefold level that lies clear of the other bands, so no split-off energy is given.", "The remaining notes are on the crystal's structure and ground state.", "The ground state's band edges weren't searched for again with spin–orbit coupling, so its gap with that may be too wide."]}, "run_times": {"this_property": ["r²SCAN+SOC single point with band energies (32 atoms, 20 k-points, with a search for the band edges over many further k-points): 37 s on 16 vCPUs (AMD EPYC)."]}}